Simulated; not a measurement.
{"property": "binding of a point defect to a dislocation", "host": "AlN", "host_structure": "wurtzite", "dislocation": "threading edge (a-type) dislocation", "burgers_vector": "1/3⟨11-20⟩, 3.11 Å long", "line": "[0001]", "glide_plane": "{1-100}", "form": "4 ring (rings as seen along the line)", "defect": "O in place of N", "series": ["Substitutes for N, and its vacancy, at the threading edge (a-type) dislocation (4 ring) in AlN, by defect", "O in place of N at the dislocations of AlN, by dislocation"], "definition": "The defect's energy in the perfect crystal less that at its best place found at the core, each over the same cell without it, so that a positive value means attraction. The defect is defined by the atoms added and removed, and may take any shape. The main value has the Fermi level at the middle of each method's own gap, and on each side the charge that HSE06 makes stable there, among those found. The cores' own bands keep their filling.", "cell": "A periodic cell of 680 atoms, 10.0 Å long along the line, has two straight dislocations of opposite sign. Each lies 18 Å from the nearest other, and the cell was strained to cancel its mean stress, except along the line. One dislocation takes the defect.", "method": "Plane-wave PAW DFT in our DFT code, at 0 K, with no vibrations or spin–orbit coupling. Every run has a cutoff of 330 eV (the middle of its fade, and below the program's default for many elements) and Gaussian smearing of 0.01 eV. r²SCAN relaxed the structures, at its own lattice. The values in HSE06 and a dielectric-dependent r²SCAN hybrid (23.6% exact exchange, which is 1/ε∞ in r²SCAN) are single points on those. Each supercell's energy follows our DFT code's search for lower electronic states, magnetic ones included. The reference is a perfect supercell of 672 atoms with the same length along the line. Forces are under 0.02 eV/Å, at the k-point (¼, ¼, ¼). Charged cells have Kumagai and Oba's correction, with r²SCAN's static permittivity (a mean of 8.2), and the two cells are aligned by the potential at the atoms farthest from the cores. A charge counts only where our own test finds its carriers bound to the defect, and not spread through the cell or along a core. A carrier that only a hybrid's own relaxation would trap is missed.", "search": "At the core the learned potential PET-MAD made 62 relaxations, from unlike sites and from random leaps. At each charge of the main search another learned potential relaxed 41 starts. DFT relaxed 16 structures: the lowest of those and some sites picked for their strain or bonding, and at other charges its own lowest. The perfect crystal was searched likewise, with 11 in DFT.", "known_errors": "This kind of calculation missed its small check against measurements. In Si, r²SCAN binds neutral O 44% and neutral B 90% more strongly than measured, and neutral Au 53% more weakly, though measurements average over sites. A weaker check of sites, mostly against images of nitride alloys, passed with 9 of 10: in eight cases in GaN, AlN and diamond (four from one experiment) r²SCAN puts the solute on the observed side of the core, as its size alone would, and in GaN it picks the dislocation that gathers more Al, but not the one that gathers more Mg. Binding energies in other hosts, and the charge levels, are unchecked. In 15 repeats, a cell with 1.8 times the atoms changed r²SCAN's binding by 0.025 eV (3%) on average, and by up to 0.08 eV (20%) for a charged dopant in GaAs. In 5, a longer line changed it by 0.016 eV (1%) on average. In 29 random cases, two searches from different seeds, one twice as wide and neither with exchanges of atoms, gave main values within 0.05 eV in 25. For a vacancy and an interstitial in SiC they differed by 0.6 and 0.7 eV (19 and 66%). In 6 cases the energy at some charge differed by over 0.1 eV, so the other charges and the levels are less sure. On 67 bindings in 14 semiconductors, r²SCAN in VASP differed by 0.024 eV (2%) on average, and at most by 0.18 eV (43%), for Cu in InP. That leaves out five in which VASP ended in another spin state, and those in which it gave no value. In 58 tests of r²SCAN, PBEsol and RPBE on small cells, these settings gave forces within 0.5% of those at 600 eV with the default cores.", "doubts": ["Some of these results are doubtful; see the notes after them."], "charge": {"at_the_core": 1, "in_the_perfect_crystal": 1}, "binding_energy_eV": {"r²SCAN": 1.35, "HSE06": 1.33, "dielectric-dependent r²SCAN hybrid": 1.5}, "agreement": "All find attraction. They span 0.17 eV, or 12% of their mean size.", "by_charge": {"+1": {"r²SCAN at the core": "3 Al at 1.76–1.82 Å, 0.0 μB", "r²SCAN in the perfect crystal": "4 Al at 1.95–1.97 Å, 0.0 μB", "binding_eV": {"r²SCAN": 1.35, "HSE06": 1.33}}, "0": {"r²SCAN at the core": "3 Al at 1.76–1.81 Å, 1.0 μB", "r²SCAN in the perfect crystal": "4 Al at 1.85–2.03 Å, 1.0 μB", "binding_eV": {"r²SCAN": 3.51}}, "−1": {"r²SCAN at the core": "3 Al at 1.76–1.80 Å, 0.0 μB", "r²SCAN in the perfect crystal": "3 Al at 1.75–1.83 Å, 0.0 μB", "binding_eV": {"r²SCAN": 4.79}}, "−2": {"r²SCAN at the core": "3 Al at 1.75–1.80 Å, 1.0 μB", "r²SCAN in the perfect crystal": "not calculated"}, "−3": {"r²SCAN at the core": "not calculated", "r²SCAN in the perfect crystal": "leaves electrons in a band"}}, "charge_levels": {"about": "Transitions between the charges that count, in eV above the perfect crystal's valence edge, so with no shallow, hydrogen-like ones. HSE06 has only the charges that r²SCAN makes stable, or nearly so, in or near its gap, at the core or in the crystal. The core's are given only within the window in which the clean core stays neutral, as judged by the clean array's bands and by opening a bond to trap two carriers, with like trials of one. Here it's narrowed by a deeper trap, which separate runs found by relaxing a guest's charged form without the guest.", "r²SCAN": {"crystal's_gap": 4.91, "in_the_perfect_crystal": {"+1/−1": 4.61}, "window": [0.56, 3.09], "at_the_core": {"+1/0": 2.55}, "binding_eV_with_the_Fermi_level_at_the_window's_ends": [1.35, 1.89]}, "HSE06": {"crystal's_gap": 5.59, "in_the_perfect_crystal": {"+1/−1": 5.13}, "window": [0.63, 3.72], "at_the_core": {"+1/0": 3.17, "0/−2": 3.63}, "binding_eV_with_the_Fermi_level_at_the_window's_ends": [1.33, 2.07]}}, "by_place": {"about": "r²SCAN's binding at each unlike place that it relaxed, with the charge +1 there and in the perfect crystal.", "columns": ["x from the core's middle (Å)", "y", "the clean site's volume (% over the crystal's)", "nearest atoms", "binding (eV)"], "rows": [[1.4, -1.6, -3.2, "3 Al at 1.76–1.82 Å", 1.35], [-1.5, -1.6, -3.1, "3 Al at 1.77–1.83 Å", 1.22], [-2.4, 1.7, 10.7, "3 Al at 1.79–1.88 Å", 0.89], [0.0, -2.6, -9.5, "4 Al at 1.84–1.92 Å", 0.67], [0.8, 0.2, 16.3, "3 Al at 1.86–1.90 Å", 0.33], [11.7, -1.6, -0.8, "4 Al at 1.94–1.97 Å", 0.01, "between the dislocations"]]}, "structures_in_r²SCAN": {"about": "Of the main states. Atoms are given in Å from the guest, with z along the line, and at the core y normal to {1-100}. The crystal's nearest neighbours are 1.89 Å apart. A Löwdin charge depends on its basis, and suits only a comparison of the two places.", "clean_core": {"period_ang": 4.98, "in_4.98_ang_of_line": {"rings_of_3_4_5_or_7_atoms": {"4": 2}, "atoms_without_their_four_usual_neighbours": {"Al bonded to 5 N": 1, "N bonded to 5 Al": 1}}, "shortest_and_longest_bonds_ang": {"Al–N": [1.82, 2.23]}, "least_and_greatest_bond_angle_deg": [71, 149]}, "at_the_core": {"ang_from_the_core's_middle": 2.2, "side": "the extra half-plane's (compressed)", "clean_site's_Voronoi_volume_percent_over_the_crystal's": -3.2, "clean_site's_neighbours": {"Al": 4}, "electron's_potential_energy_at_the_clean_site_over_the_far_atoms'_eV": 0.51, "nearest_atoms": "3 Al at 1.76–1.82 Å", "ang_off_its_site": 0.39, "host_atoms_that_moved_over_0.3_bonds": 0, "Lowdin_charge_e": -0.82, "moment_added_to_the_cell_muB": 0.0, "charge_correction_eV": 0.06, "atoms": ["O 0.00 0.00 0.00", "Al 1.45 -0.71 0.72", "Al -1.39 -0.82 0.72", "Al -0.11 0.17 -1.81", "N -2.59 0.43 0.12", "N 2.66 0.52 0.15", "N 1.40 -0.67 -2.37", "N 1.47 -2.44 0.12", "Al -1.78 2.12 0.73", "N -1.41 -2.55 0.13", "N -1.42 -0.93 -2.39", "N 0.18 2.94 0.21", "N 1.41 -0.68 2.59", "N -1.39 -0.84 2.57", "N -1.17 1.77 -2.31", "Al 2.06 2.25 0.74", "Al -2.59 0.32 -1.76", "Al 2.67 0.50 -1.74", "Al -0.05 0.06 3.32", "Al 1.46 -2.44 -1.75"]}, "in_the_perfect_crystal": {"nearest_atoms": "4 Al at 1.95–1.97 Å", "ang_off_its_site": 0.0, "host_atoms_that_moved_over_0.3_bonds": 0, "Lowdin_charge_e": -0.77, "moment_added_to_the_cell_muB": 0.0, "charge_correction_eV": 0.06, "atoms": ["O 0.00 0.00 0.00", "Al -1.61 0.93 0.62", "Al 1.61 0.93 0.62", "Al 0.00 -1.86 0.62", "Al 0.00 0.00 -1.97", "N 1.55 0.89 -2.46", "N 0.00 -1.79 -2.46", "N -1.55 0.89 -2.46", "N 0.00 -1.78 2.49", "N 1.54 0.89 2.49", "N -1.54 0.89 2.49", "N 1.54 2.68 0.01", "N -1.54 2.68 0.01", "N -3.09 -0.01 0.01", "N -1.55 -2.67 0.01", "N 1.55 -2.67 0.01", "N 3.09 -0.01 0.01", "Al 0.00 0.00 3.12"]}}, "notes_on_the_results": {"doubts": ["With the guest replaced by N again, the dislocation relaxed up to 0.46 eV below the clean cell in r²SCAN. In every method such a fall is taken off the binding of each state whose core has changed in that way, which the main one's hasn't. A state that is only about halfway there is unsure by the whole fall, and a level includes any difference between its two charges' falls."]}, "run_times": ["r²SCAN relaxation of the host alone in the dipole's cell, with a search for lower electronic states, in our DFT code (680 atoms): 462 s on 16 vCPUs (AMD EPYC).", "a search of a defect's sites and shapes, with the learned potential PET-MAD, 2 runs (672 to 680 atoms): 151 to 394 s each on 16 vCPUs (AMD EPYC).", "r²SCAN relaxation of the defect in the dipole's cell, with a search for lower electronic states, in our DFT code, 16 runs (680 atoms): 22 to 77 s each on one H100.", "relaxations with a learned potential, and not DFT, 8 runs (672 to 680 atoms): 6 to 23 s each on one shared H100.", "r²SCAN relaxation of the host after the guest has left, in the dipole's cell, with a search for lower electronic states, in our DFT code, 8 runs (680 atoms): 22 to 38 s each on one H100.", "HSE06 single point of the defect in the dipole's cell, with a search for lower electronic states, in our DFT code, 3 runs (680 atoms): 43 to 47 s each on one H100.", "HSE06 single point of the host alone in the dipole's cell, with a search for lower electronic states, in our DFT code (680 atoms): 38 s on one H200.", "r²SCAN relaxation of carriers that the clean core traps, in the dipole's cell, with a search for lower electronic states, in our DFT code, 4 runs (680 atoms): 784 to 5,592 s each on 16 vCPUs (AMD EPYC, Intel Xeon).", "r²SCAN relaxation of the host after the guest has left, in the dipole's cell, with a search for lower electronic states, in our DFT code (680 atoms): 2,333 s on 16 vCPUs (Intel Xeon).", "HSE06 single point of carriers that the clean core traps, in the dipole's cell, with a search for lower electronic states, in our DFT code (680 atoms): 1,411 s on 32 vCPUs (Intel Xeon).", "HSE06 single point of the host after the guest has left, in the dipole's cell, with a search for lower electronic states, in our DFT code (680 atoms): 1,830 s on 32 vCPUs (Intel Xeon).", "dielectric-dependent r²SCAN hybrid single point of the defect in the dipole's cell, with a search for lower electronic states, in our DFT code (680 atoms): 55 s on one H100.", "dielectric-dependent r²SCAN hybrid single point of the host alone in the dipole's cell, with a search for lower electronic states, in our DFT code (680 atoms): 60 s on one H200.", "r²SCAN relaxation of the host alone in the perfect supercell, with a search for lower electronic states, in our DFT code (672 atoms): 371 s on 16 vCPUs (AMD EPYC).", "r²SCAN relaxation of the defect in the perfect supercell, with a search for lower electronic states, in our DFT code, 9 runs (672 atoms): 415 to 1,510 s each on 16 vCPUs (AMD EPYC).", "r²SCAN relaxation of the defect in the perfect supercell, with a search for lower electronic states, in our DFT code, 2 runs (672 atoms): 47 to 63 s each on one H100.", "HSE06 single point of the defect in the perfect supercell, with a search for lower electronic states, in our DFT code, 2 runs (672 atoms): 37 to 52 s each on one H200.", "HSE06 single point of the host alone in the perfect supercell, with a search for lower electronic states, in our DFT code (672 atoms): 45 s on one H200.", "dielectric-dependent r²SCAN hybrid single point of the defect in the perfect supercell, with a search for lower electronic states, in our DFT code (672 atoms): 54 s on one H100.", "dielectric-dependent r²SCAN hybrid single point of the host alone in the perfect supercell, with a search for lower electronic states, in our DFT code (672 atoms): 54 s on one H200."]}